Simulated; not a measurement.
{"formula": "CaIn2F6", "space_group": "C2/c", "property": "band gap", "method": {"name": "HSE06, without phonons or spin–orbit coupling, but for the values that name the coupling", "program": "dft"}, "notes": ["HSE06's band edges were sought on its k-mesh, at points where the ground state's bands lie at or near their edges, and where its own levels pointed to a narrower gap. So a place that symmetry doesn't fix is usually taken from those bands, and is only rough.", "Coordinates of k are in the reciprocal axes of the conventional cell."], "values": {"band_gap_eV": 4.02, "gap_type": "indirect", "valence_top_at": "near k = (0.35, 0, −0.3)", "conduction_bottom_at": "near k = (0.81, 0, −0.49)", "least_direct_gap_eV": 4.12, "least_direct_gap_at": "near k = (0.52, 0, −0.43)", "band_gap_with_spin_orbit_eV": 4.02}, "structure": {"cell": {"a": 7.491, "b": 13.956, "c": 5.615, "beta": 119.05}, "sites": [["Ca", "4e", 0, 0.0949, 0.25], ["In", "8f", 0.1176, 0.356, 0.0274], ["F", "8f", 0.1154, 0.1962, 0.0248], ["F", "8f", 0.1803, 0.3401, 0.4349], ["F", "8f", 0.1859, 0.0299, 0.7374]], "relaxed_in": "r²SCAN", "starting_structure": "a calculated one from the Alexandria database"}, "ground_state": {"method": "r²SCAN", "program": "dft", "energy_above_hull_meV_per_atom": 30, "band_gap_eV": 3.33, "magnetic_order": "none"}, "notes_on_the_results": {"notes": ["Spin–orbit coupling doesn't change the gap in r²SCAN on this structure, and so is taken not to change HSE06's."], "on_the_method": {"known_error": "In our tests on ten ionic halides to which it gave 4 to 6 eV, HSE06 was 1.1 to 2.6 eV narrower than the measured band gap."}}, "run_times": {"this_property": ["HSE06 single point with band energies (18 atoms, 24 k-points, bands at 5 k-points): 20 s on 16 vCPUs (AMD EPYC).", "r²SCAN+SOC single point with band energies (18 atoms, 36 k-points, with a search for the band edges over many further k-points): 22 s on 16 vCPUs (AMD EPYC).", "Together these used 11 vCPU-minutes.", "Of these, the runs added for a study of the band edges with spin–orbit coupling (methods run: r²SCAN+SOC) used 5.9 vCPU-minutes.", "A calculation may also rest on runs that weren't added for it."]}}